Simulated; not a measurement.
{"formula": "Rb2Pm2PaSe6", "space_group": "C2/m", "property": "refractive index and optical absorption", "method": {"name": "r²SCAN+rVV10 by independent particles, moved to HSE06's gap, without excitons, local fields, phonons or spin–orbit coupling", "program": "our DFT code", "known_error": "We have no test on magnets or with 4f electrons held in the core, and in our tests on 54 other crystals with direct gaps over 1.2 eV, it missed the refractive index measured below the gap by 3% on average."}, "notes": ["Spin–orbit coupling, which is left out, splits a partly filled f shell, and may change the gap and this spectrum markedly.", "The onsets share the error of HSE06's gap. We have no test on such magnets, and in our tests on four magnetic dioxides of actinides HSE06 missed the measured gap by 0.3 eV on average.", "Coordinates of k are in the reciprocal axes of the conventional cell.", "The remaining notes are on the crystal's structure and ground state.", "Few compounds of Pa have been made, so a missing competing phase is likelier than usual.", "Pm is calculated as trivalent, with its 4f electrons held in the core, so their moment and levels are left out. Its PAW file is pslibrary's, regenerated with an added f projector that was set by agreement with VASP.", "A partly filled 5f shell has several states in r²SCAN, and a calculation can end in one that is up to 0.1 eV per atom above the lowest, with another gap and another ranking of the magnetic orders.", "r²SCAN puts the filled 5f levels of protactinium too high and the empty ones too low, so the real gap may be much wider than r²SCAN's.", "The ground state's values with spin–orbit coupling are our DFT code's without it, plus the changes that VASP finds in r²SCAN, since our DFT code can't add it with our PAW files that hold 4f electrons in the core.", "r²SCAN+rVV10 can choose the wrong magnetic order, or give one to a crystal that really has none."], "caution": "Some of these results are doubtful; see the notes after them.", "structure": {"cell": {"a": 7.364, "b": 12.717, "c": 8.408, "beta": 107.24}, "sites": [["Rb", "4g", 0, 0.1692, 0], ["Pm", "4h", 0, 0.3337, 0.5], ["Pa", "2c", 0, 0, 0.5], ["Se", "4i", 0.258, 0, 0.3025], ["Se", "8j", 0.2297, 0.163, 0.6978]], "relaxed_in": "r²SCAN+rVV10", "starting_structure": "a calculated one from the Alexandria database"}, "values": {"refractive_index_at_long_wavelengths": 2.18, "electronic_permittivity": 4.74, "refractive_index_at_589_nm": 2.42, "refractive_index_at_589_nm_by_polarisation": {"perpendicular to the ab plane": 2.15, "along b": 2.54, "along a": 2.54}, "birefringence_at_long_wavelengths": 0.178, "birefringence_at_589_nm": 0.398, "abbe_number": null, "onset_of_direct_absorption_at_1_per_μm_eV": 2.1, "onset_above_band_gap_eV": 0.05, "onset_of_direct_absorption_at_10_per_μm_eV": 4.27, "direct_absorption_at_589_nm_per_μm": 1.1, "efficiency_of_an_ideal_solar_cell_0.5_μm_thick_by_direct_absorption_percent": 15.4}, "ground_state": {"method": "r²SCAN+rVV10", "program": "our DFT code", "energy_above_hull_meV_per_atom": 8, "magnetic_order_without_4f_moments": "ferromagnetic", "kind_of_order_is_decided_in_this_method": false}, "notes_on_the_results": {"notes": ["Every transition is moved up by 1.31 eV, which makes the least direct gap 2.05 eV, as in HSE06. That is also its band gap.", "The transition across r²SCAN+rVV10's least direct gap, at the zone-boundary point k = (0, 1, 0), is weak: its Kane energy 2|p|²/m is 0.04 eV, as a mean over polarisations. The first transition at that point whose mean Kane energy is 1 eV or more lies 2.19 eV higher.", "Some polarisation reaches 1 per μm at 2.07 eV, but from 3.37 to 3.95 eV none does, and only at 4.02 eV do they all. The first polarisation lies at 5° from a and the last along c, 67° apart. In between, the strongest absorption falls back to 0.12 per μm, at 3.49 eV.", "Up to 9 eV, the mean ε₂, smoothed by 0.1 eV, has peaks of 0.80 at 2.3 eV, 7.0 at 4.6 eV and 7.9 at 7.7 eV.", "Light of 589 nm lies above the direct gap, so the index there is the real part of a complex one, which we haven't tested and which can change fast with the wavelength. The mean index doesn't rise from 656 nm to 486, where it is 2.30 and 2.27, so it has no Abbe number.", "Sunlight (AM1.5G) offers 13.5 mA/cm² above the band gap of 2.05 eV, of which a film 500 nm thick on a mirror, with no reflection at its front, absorbs 9.6. With only the radiative loss of a perfect absorber with that gap, a film's efficiency would be 15.4%. That is as uncertain as the absorption near the edge.", "The shift exceeds the gap that it corrects, so the strength of the absorption near the edge is uncertain. Where that absorption is strong, the index is uncertain too, even at long wavelengths. In a magnet one shift for all transitions is crude, and those within an ion's own shell, which colour many such crystals, are missing. With Pa, spin–orbit coupling could lower the edge by anything from almost nothing to about 1.2 eV, and no value from this spectrum is corrected for that. If p, d or f levels of Pa form a band edge, spin–orbit coupling mixes them, which can brighten a weak or forbidden transition, though not one that parity forbids, and can shrink the spread between polarisations. The 4f electrons of Pm are held in the core, so every transition from or to them is missing, and the real crystal can absorb light below these onsets. r²SCAN+rVV10 misplaces the f levels of Pa, so the transitions from or to them are unreliable.", "A weaker band lies below the main absorption, and the onset at 1 per μm may be either's.", "The remaining notes are on the crystal's structure and ground state.", "The ground state's moments on protactinium are the spins alone, without the orbital moments that spin–orbit coupling brings. The real moments on protactinium, and their order, may be quite different, or they may vanish.", "The magnetic order is undecided, since the lowest states are too close to rank with confidence."]}, "run_times": {"this_property": ["Our DFT code, HSE06 single point with band energies, 2 runs (11 atoms, 3×3×3 k-mesh, bands at 6 k-points, spin-polarised): 6.4 to 8.8 min each on 16 vCPUs (Intel Xeon).", "Our DFT code, PBEsol+U single point, with its SCF unconverged (11 atoms, 8 k-points, spin-polarised): 1.8 min on 4 vCPUs (Intel Xeon).", "Our DFT code, PBEsol+U single point, 2 runs (11 atoms, 8 k-points, spin-polarised): 20 to 83 s each on 4 vCPUs (Intel Xeon).", "Our DFT code, PBEsol+U search for the lowest filling of the orbitals (11 atoms, 8 k-points, spin-polarised, light settings): 40 s on 4 vCPUs (Intel Xeon).", "Our DFT code, r²SCAN+rVV10 single point with independent-particle optics, 2 runs (11 atoms, 100 k-points, spin-polarised): 61 s (1 k-point for the optics, 41 empty bands) and 8.4 min (87 empty bands, k·p interpolation between the k-points) on 16 vCPUs (Intel Xeon).", "Together these used 6.9 vCPU-hours."]}}